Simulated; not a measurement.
{"material": "amorphous As₃₉Te₃₃Se₂₈", "family": "selector and phase-change alloys", "design": {"base": "Se", "second": "Te", "second_percent": 33, "third": "As", "third_percent": 39, "fourth": null, "fourth_percent": 0}, "nominal_atomic_percent": {"As": 39.0, "Se": 28.0, "Te": 33.0}, "method": "One cell of this glass, which learned potentials quenched from the melt and DFT then relaxed. One cell's values scatter about the glass's. The melts were cooled under a load, which was chosen to bring six trial glasses near their measured densities. So fast a quench leaves more disorder than a real glass has, and the composition may really crystallise or unmix. VASP then calculated the cells in r²SCAN+rVV10 at one k-point, without spin. A cell counts as relaxed if no force is over 0.15 eV/Å. A learned potential proposes how the ions follow a strain or a field, and directions in which it slides are pinned. That can leave one cell's modulus a fifth too high. The moduli are Voigt's averages, an upper bound. Neighbours are counted within 0.4 Å of the sum of their covalent radii but not across four-membered rings, and their means are over the atoms. The mean bond length averages each kind of bond's median. The formation energy is from the elements' crystals and molecules, whose runs had their own cutoff and k-meshes, with no correction. The electrons' responses are plain r²SCAN's. The spectrum is of independent electrons on a finer mesh, with the empty bands raised by HSE06's shift. Tauc's line is fitted where α is 100,000 to 400,000 per cm. The index is at 1550 nm, from that spectrum alone. The index leaves out the defects' absorption, below the Tauc gap or under 0.25 eV in r²SCAN. A nearly gapless cell's index can be a fifth from the others'.", "check_against_measurements": {"summary": "Against measurements on chalcogenide films and glasses, this method's mean error, and its root-mean-square error in a change, were: density 3% low and 4% (32 cases, and 1 with no value); Young's modulus 14% low and 20% (32 cases); index 7% high and 11% (18 cases); dielectric constant κ 4% high and 24% (8 cases, and 2 with no value); Tauc gap 22% low and 29% (27 cases). Over amorphous materials of all sorts, they were 1% high and 2% for 50 bond lengths, and 1% high and 13% for 53 coordination numbers. Between like materials the Tauc gap did no better than predicting no change. There were too few cases to judge dielectric constant κ. No formation energy or thermal conductivity was compared.", "properties": {"density": {"bar": "met", "least_change_taken_as_resolved": "10%"}, "Young's modulus": {"bar": "missed, with an error in a change of 20%, against a bar of 13% and 44% for predicting no change", "least_change_taken_as_resolved": "22%"}, "refractive index": {"bar": "missed, with an error in a change of 11%, against a bar of 3.5% and 22% for predicting no change", "least_change_taken_as_resolved": "13%"}, "mean bond length": {"bar": "missed, with an error in a change of 2.7% among films, against a bar of 2% and 22% for predicting no change", "least_change_taken_as_resolved": "4%"}, "mean coordination number": {"bar": "missed, with an error in a change of 13% (15% among films), against a bar of 10% and 69% for predicting no change", "least_change_taken_as_resolved": "17%"}}, "failed": {"Tauc gap, between like materials": "an error in a change of 29%, against a bar of 9% and 24% for predicting no change"}}, "atoms_in_the_cell": {"As": 38, "Se": 27, "Te": 32}, "density_g_per_cm3": 5.05, "youngs_modulus_gpa": 19.044, "mean_coordination": 2.474, "mean_bond_length_angstrom": 2.564, "formation_energy_ev_per_atom": 0.045, "refractive_index": 3.741, "tauc_gap_ev": 0.984, "bulk_modulus_gpa": 15.718, "shear_modulus_gpa": 7.335, "hse06_gap_between_levels_at_gamma_ev": 0.379, "failures": ["It gave no response to a field. Its gap in r²SCAN is under 0.25 eV, which is too narrow for a finite field."], "structure_from_the_learned_potential": {"cubic_cell_side_angstrom": 14.348, "positions_angstrom": {"As": [[7.46, 5.19, 5.829], [0.155, 7.887, 12.475], [11.353, 10.632, 1.428], [7.744, 9.011, 2.41], [10.618, 7.118, 6.12], [10.954, 10.096, 6.104], [2.9, 11.426, 5.558], [0.954, 0.601, 1.205], [8.829, 12.446, 12.144], [3.46, 9.921, 11.44], [14.262, 8.228, 2.059], [14.041, 7.917, 5.637], [13.134, 1.913, 5.485], [0.256, 6.424, 3.739], [0.222, 4.284, 1.259], [8.235, 8.283, 8.94], [13.163, 2.54, 2.35], [14.006, 6.644, 10.335], [5.7, 5.786, 2.875], [7.65, 14.296, 0.919], [12.446, 9.389, 3.293], [10.89, 4.649, 0.869], [9.721, 1.834, 11.703], [2.7, 4.917, 11.262], [3.108, 13.866, 6.338], [11.545, 3.859, 9.632], [8.682, 11.081, 5.93], [6.061, 8.054, 7.734], [2.593, 7.195, 3.452], [1.626, 7.8, 7.176], [10.975, 13.477, 7.748], [0.29, 1.508, 8.431], [7.026, 1.746, 4.183], [5.37, 2.094, 2.372], [7.802, 3.602, 0.51], [4.431, 14.192, 2.977], [5.56, 6.659, 10.896], [2.467, 2.038, 9.404]], "Se": [[7.017, 1.681, 13.622], [8.837, 1.015, 2.717], [9.423, 4.667, 13.315], [7.902, 4.977, 3.463], [9.191, 3.347, 9.863], [0.314, 3.278, 6.813], [11.428, 2.304, 0.739], [6.095, 14.075, 5.077], [1.073, 9.809, 11.34], [1.699, 9.45, 3.182], [3.824, 8.068, 9.966], [2.521, 0.573, 4.234], [12.748, 6.311, 6.879], [3.4, 7.147, 5.702], [9.098, 13.428, 6.205], [7.298, 7.587, 5.676], [0.871, 2.607, 13.971], [12.104, 2.201, 11.27], [12.13, 3.674, 4.184], [9.741, 4.896, 6.536], [12.954, 5.501, 14.295], [9.668, 13.567, 14.162], [7.488, 8.058, 11.208], [9.11, 14.186, 10.411], [0.77, 13.907, 7.078], [0.373, 4.41, 10.962], [5.941, 5.787, 8.687]], "Te": [[13.774, 11.332, 0.09], [5.432, 10.852, 5.963], [6.208, 12.859, 12.165], [10.896, 7.253, 3.417], [10.735, 8.661, 14.181], [6.004, 1.589, 8.715], [3.988, 8.96, 13.834], [3.579, 2.807, 12.621], [1.72, 10.427, 7.661], [11.04, 1.689, 7.111], [13.149, 14.046, 14.194], [5.964, 5.485, 0.28], [8.935, 11.247, 3.184], [5.66, 11.649, 8.677], [13.442, 12.582, 10.057], [11.477, 6.26, 10.879], [11.495, 10.057, 8.644], [12.106, 10.979, 11.96], [5.253, 9.663, 2.787], [2.228, 6.505, 13.373], [8.374, 10.92, 8.979], [7.996, 9.765, 14.239], [0.342, 12.323, 2.873], [3.058, 13.793, 0.32], [5.488, 11.369, 0.21], [12.632, 12.1, 6.01], [4.05, 3.837, 3.761], [5.91, 3.217, 10.95], [12.187, 13.339, 3.503], [1.031, 13.861, 11.664], [3.244, 13.954, 9.992], [3.884, 2.64, 7.28]]}}, "structure_relaxed_by_dft": {"cubic_cell_side_angstrom": 14.39, "positions_angstrom": {"As": [[7.578, 5.201, 5.981], [0.186, 8.062, 12.546], [11.416, 10.531, 1.406], [7.79, 9.07, 2.332], [10.746, 7.138, 6.121], [10.859, 10.058, 6.039], [2.842, 11.379, 5.601], [0.984, 0.687, 1.206], [8.924, 12.66, 12.056], [3.463, 10.179, 11.486], [14.337, 8.138, 2.036], [14.208, 7.974, 5.624], [13.072, 1.84, 5.479], [0.362, 6.374, 3.778], [0.17, 4.253, 1.247], [8.387, 8.312, 9.149], [13.1, 2.498, 2.33], [14.09, 6.802, 10.398], [5.691, 5.661, 3.145], [7.781, 0.041, 0.769], [12.524, 9.28, 3.3], [10.946, 4.708, 0.84], [9.845, 1.989, 11.649], [2.746, 5.138, 11.202], [3.064, 13.812, 6.426], [11.606, 4.039, 9.537], [8.593, 11.079, 5.876], [6.252, 8.127, 7.823], [2.687, 7.2, 3.413], [1.718, 7.701, 7.191], [10.982, 13.372, 7.753], [0.092, 1.182, 8.441], [7.091, 1.546, 4.171], [5.376, 1.958, 2.411], [7.883, 3.777, 0.588], [4.44, 14.08, 3.022], [5.433, 6.767, 10.869], [2.202, 1.755, 9.611]], "Se": [[7.124, 1.898, 13.682], [8.925, 1.011, 2.676], [9.397, 4.881, 13.384], [7.934, 4.832, 3.614], [9.263, 3.515, 9.828], [0.134, 3.112, 6.984], [11.408, 2.349, 0.658], [6.126, 13.895, 5.069], [1.084, 9.975, 11.36], [1.746, 9.428, 3.096], [3.999, 8.445, 9.862], [2.502, 0.381, 4.259], [12.899, 6.381, 6.898], [3.512, 7.243, 5.669], [9.009, 13.423, 6.305], [7.399, 7.584, 5.734], [0.851, 2.586, 13.994], [12.215, 2.407, 11.213], [12.082, 3.628, 4.183], [9.878, 4.914, 6.604], [13.026, 5.527, 14.294], [9.826, 13.776, 14.041], [7.526, 7.881, 11.335], [9.126, 0.043, 10.32], [0.708, 13.73, 7.02], [0.421, 4.554, 10.971], [5.813, 5.88, 8.658]], "Te": [[13.771, 11.273, 0.149], [5.373, 10.738, 6.121], [6.34, 13.131, 12.252], [10.941, 7.17, 3.431], [10.709, 8.531, 14.264], [5.898, 1.664, 8.565], [4.071, 9.168, 13.822], [3.792, 3.032, 12.428], [1.754, 10.337, 7.744], [11.066, 1.573, 7.18], [13.24, 14.055, 14.323], [5.878, 5.467, 0.534], [8.916, 11.306, 3.219], [5.738, 11.796, 8.689], [13.06, 12.988, 10.468], [11.542, 6.366, 10.873], [11.422, 10.075, 8.586], [12.194, 10.753, 11.974], [5.312, 9.724, 2.727], [2.276, 6.664, 13.364], [8.442, 10.939, 9.088], [8.144, 9.949, 14.241], [0.274, 12.337, 2.885], [3.066, 13.832, 0.319], [5.58, 11.549, 0.211], [12.535, 12.089, 5.914], [4.109, 3.651, 3.935], [6.02, 3.324, 10.782], [12.122, 13.351, 3.394], [1.011, 13.712, 11.85], [3.14, 13.733, 10.048], [3.513, 2.566, 7.459]]}}, "run_times": ["melt and quench on a learned NEP in LAMMPS, and an anneal on PET-MAD-S 1.6, 6 runs (97 to 103 atoms): 663 to 1,206 s each on 4 vCPUs (AMD EPYC, Intel Xeon).", "r²SCAN+rVV10 relaxation in VASP, 6 runs (97 to 103 atoms): 473 to 1,652 s each on 16 vCPUs (AMD EPYC, Intel Xeon).", "r²SCAN response to a field in VASP (97 atoms): 2,195 s on 16 vCPUs (AMD EPYC).", "r²SCAN+rVV10 force constants in VASP (97 atoms): 435 s on 16 vCPUs (AMD EPYC).", "r²SCAN+rVV10 elastic constants in VASP, 6 runs (97 to 103 atoms): 572 to 1,318 s each on 16 vCPUs (AMD EPYC, Intel Xeon).", "HSE06 levels in VASP, 4 runs (97 to 103 atoms): 154 to 352 s each on 16 vCPUs (AMD EPYC, Intel Xeon).", "r²SCAN optical spectrum in VASP, 4 runs (97 to 103 atoms): 386 to 902 s each on 16 vCPUs (AMD EPYC, Intel Xeon).", "r²SCAN response to a field in VASP, with no result, 3 runs: 59 to 126 s each on 16 vCPUs (AMD EPYC, Intel Xeon)."]}